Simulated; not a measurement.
{"formula": "BiGaHfO5", "space_group": "C2/c", "property": "orbital make-up of the electronic states", "method": {"name": "r²SCAN, with Löwdin's projections of the states", "program": "our DFT code", "known_error": "In our tests on 61 crystals, our DFT code and VASP agreed within 0.05 eV on a centre and 1 point on a share nine times in ten, but another choice of orbitals often changes a share by 10 to 60% of itself, and typically moves a centre by 0.1 eV, or by 0.3 for an early metal's d and 0.7 for a metal's p."}, "notes": ["Our DFT code projects the states on free atoms' orbitals, made orthogonal by Löwdin's method, and our own script averages over energy, so counts and shares are approximate.", "A shell's centre is the mean energy of the middle 80% of its filled states, over all its element's atoms, and its marks are the means around their 10% and 90% points. Its count includes its share of the bonds, so a formally empty shell has one too.", "What a shell has below the lowest energy that is counted, as in the 2s bands of N, O and F, is left out, so its count can be short.", "Energies are from the valence-band top, and states are counted down to −12 eV, or −17 for Bi 6s and Ga 4s. A shell may have gaps between its marks, so its centre is a mean and needn't be a level. Weight in a distant band can pull a mark far out, and the centre too.", "The shares of the highest filled and the lowest empty state are means over any states that are degenerate with them. Those within 0.3 eV can differ, since a flatter band nearby can outweigh that state.", "The rest of the states lies in shells that aren't named, such as most elements' outer s, or in no orbital, as between the atoms. Most metals' empty p shells aren't projected on, so their neighbours' counts and shares take in part of that weight.", "These states are calculated without spin–orbit coupling, which would split Bi 6p and Hf 5d.", "The remaining notes are on the crystal's structure and ground state.", "With spin–orbit coupling a gap in r²SCAN is usually too narrow, so it needn't be nearer the real one than the gap without."], "structure": {"cell": {"a": 6.813, "b": 9.294, "c": 7.462, "beta": 113.07}, "sites": [["Bi", "4e", 0, 0.3276, 0.25], ["Ga", "4e", 0, 0.678, 0.25], ["Hf", "4a", 0, 0, 0], ["O", "4e", 0, 0.0882, 0.25], ["O", "8f", 0.1156, 0.2067, 0.6142], ["O", "8f", 0.1847, 0.4446, 0.9284]], "relaxed_in": "r²SCAN", "starting_structure": "a calculated one from the Alexandria database"}, "values": {"filled_shells": {"Bi 6s": {"electrons_per_atom": 1.8, "centre_eV": -8.39, "lower_mark_eV": -9.8, "upper_mark_eV": -0.9}, "Bi 6p": {"electrons_per_atom": 1.2, "centre_eV": -3.6, "lower_mark_eV": -4.8, "upper_mark_eV": -1.8}, "Ga 4s": {"electrons_per_atom": 0.5, "centre_eV": -5.61, "lower_mark_eV": -6.0, "upper_mark_eV": -4.0}, "Ga 4p": {"electrons_per_atom": 0.8, "centre_eV": -3.57, "lower_mark_eV": -5.4, "upper_mark_eV": -1.9}, "Hf 5d": {"electrons_per_atom": 1.7, "centre_eV": -3.37, "lower_mark_eV": -5.3, "upper_mark_eV": -1.4}, "O 2p": {"electrons_per_atom": 5.0, "centre_eV": -2.39, "lower_mark_eV": -4.8, "upper_mark_eV": -0.8}}, "shares_within_0.3_eV_of_the_valence_band_top_percent": {"O 2p": 81, "Bi 6s": 14, "Hf 5d": 1, "Bi 6p": 1, "the rest": 2}, "shares_within_0.3_eV_of_the_conduction_band_bottom_percent": {"Bi 6p": 78, "O 2p": 13, "Hf 5d": 2, "the rest": 7}, "shares_of_the_highest_filled_state_percent": {"O 2p": 82, "Bi 6s": 16, "the rest": 2}, "shares_of_the_lowest_empty_state_percent": {"Bi 6p": 80, "O 2p": 10, "Hf 5d": 2, "the rest": 7}}, "ground_state": {"method": "r²SCAN", "program": "our DFT code", "energy_above_hull_meV_per_atom": 80, "magnetic_order": "none"}, "notes_on_the_results": {"notes": ["The remaining notes are on the crystal's structure and ground state.", "Without spin–orbit coupling, a wide gap in r²SCAN of an oxide of Bi is typically within about 10% of the measured edge of absorption."]}, "run_times": {"this_property": ["Our DFT code, r²SCAN single point with density of states (16 atoms, 100 k-points, 968-point k-mesh for the density of states): 39 s on 16 vCPUs (AMD EPYC)."]}}